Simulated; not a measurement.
{"material": "amorphous Al₀.₇Si₀.₃N₁.₁ on GaN", "family": "amorphous insulators on GaN and silicon carbide", "design": {"channel": "GaN", "host": "Al", "guest": "Si", "share": 0.3, "nitrogen": 1}, "what": "one cell of amorphous Al₀.₇Si₀.₃N₁.₁", "formula": "Al49N77Si21", "method": "Quenched from the melt with the learned potential PET-MAD, which also gave the vibrations, and relaxed with its cell in r²SCAN (our DFT code). The gap with vibrations is from one snapshot, so its difference from the gap at rest is noisy. A gap is at Γ. It passes over one filled level for every 20 anions, and up to as many empty ones that are spread over fewer than ten atoms. Our DFT code is version 0.2.0, and VASP is version 6.6.1, in our patched build r10. PET-MAD gives forces in two ways, as the gradient of its energy and by a quicker direct prediction, which needn't agree with it. This cell was quenched with the gradient, and the glasses in the method's own check against measurements with the direct forces. The optical permittivity is from r²SCAN in VASP.", "check_against_measurements": {"summary": "Barriers for holes were compared with 18 photoemission values from three groups, mostly of simple oxides on GaN. A change of insulator within one group's values was 0.63 eV off, against 1.03 eV for predicting no change, but among the metal oxides alone it was hardly better than predicting no change. Barriers for electrons failed the same check (1.6 eV off, no better than no change), and oxynitrides, the interface's own dipole and the other properties are unchecked.", "properties": {"barrier for holes": {"bar": "missed, with an error in a change of 0.63 eV, where 0.5 was allowed and predicting no change gives 1.03", "least_change_taken_as_resolved": "0.65 eV"}}, "failed": {"barrier for electrons": "an error in a change of 1.63 eV, against a bar of 0.50 and 1.60 for predicting no change"}}, "known_limit": "Against 12 measured cases on GaN and SiC, ten of this method's conduction edges were within about 0.8 eV, as often high as low. MgO's was about 3 eV too low, and that of an oxide of Al and Ti 1.5 eV too high. So a change in the barrier for electrons between insulators was no better than predicting none.", "caveats": ["By our own rule, a cell is partly crystallised if its cations' strongest Bragg peak is over half a perfect crystal's. Glassy ones have 0.15 to 0.4 of it, and some lie between.", "The hybrid's gaps of these glasses can miss those of real films by about 2 eV either way. Silica's is 9.9 eV against a measured 8.9 (Afanas'ev and Stesmans, 2000), and MgO's barriers on GaN are 2.3 eV for holes and 0.1 for electrons, against a measured 1.2 and 2.8 (Supardan and colleagues, 2019)."], "quench_ps": 13.8, "partly_crystallised": false, "density_g_cm3": 2.818, "optical_permittivity_zz": 4.058, "gap_ev": {"r2scan": 2.759, "hse06": 3.548, "dielectric_dependent_pbe0": 4.255, "dielectric_dependent_pbe0_with_vibrations": 3.999}, "cations": {"Al": {"anions_around": 3.918, "median_bond_angstrom": 1.895}, "Si": {"anions_around": 4.0, "median_bond_angstrom": 1.732}}, "largest_force_left_ev_angstrom": 0.037, "structure_from_learned_potential": {"lattice_angstrom": [[12.103, 0.0, 0.0], [0.0, 12.103, 0.0], [0.0, 0.0, 12.103]], "sites_fractional": [["N", 0.023, 0.226, 0.8626], ["Al", 0.4172, 0.4831, 0.8166], ["Al", 0.1956, 0.5036, 0.8871], ["Al", 0.5173, 0.1114, 0.8259], ["Al", 0.9693, 0.2072, 0.0007], ["Al", 0.6583, 0.4337, 0.4761], ["N", 0.9734, 0.6566, 0.1096], ["N", 0.6246, 0.1779, 0.7252], ["Al", 0.0748, 0.0005, 0.5522], ["N", 0.9574, 0.6047, 0.6607], ["N", 0.5336, 0.1661, 0.4663], ["N", 0.8526, 0.8656, 0.1666], ["Al", 0.143, 0.298, 0.811], ["Si", 0.5309, 0.9009, 0.4485], ["N", 0.1534, 0.059, 0.4102], ["Si", 0.1484, 0.9188, 0.0731], ["N", 0.3565, 0.8094, 0.6988], ["N", 0.0743, 0.0029, 0.1809], ["N", 0.0125, 0.0123, 0.7042], ["N", 0.4532, 0.6082, 0.5697], ["Al", 0.9815, 0.2913, 0.1961], ["N", 0.2099, 0.225, 0.6902], ["N", 0.556, 0.8973, 0.5843], ["Al", 0.8139, 0.1637, 0.1653], ["Si", 0.9732, 0.4983, 0.7619], ["Al", 0.4841, 0.711, 0.0959], ["Si", 0.7854, 0.4897, 0.815], ["N", 0.7784, 0.7023, 0.9846], ["Si", 0.0234, 0.3792, 0.4158], ["Si", 0.2479, 0.7354, 0.2304], ["N", 0.0451, 0.9236, 0.9744], ["Si", 0.4155, 0.0946, 0.5107], ["N", 0.0939, 0.2517, 0.0971], ["N", 0.6886, 0.5737, 0.5273], ["N", 0.3316, 0.2099, 0.4655], ["N", 0.9439, 0.9874, 0.4593], ["Al", 0.6153, 0.3315, 0.2442], ["Al", 0.7395, 0.8343, 0.0701], ["N", 0.8694, 0.2913, 0.0884], ["N", 0.703, 0.4122, 0.9015], ["N", 0.6172, 0.3577, 0.0902], ["Al", 0.6164, 0.8341, 0.2722], ["Al", 0.6441, 0.2166, 0.559], ["N", 0.8233, 0.0688, 0.8284], ["Al", 0.2077, 0.5232, 0.6716], ["Al", 0.1798, 0.1192, 0.1346], ["Al", 0.8899, 0.7305, 0.2168], ["N", 0.4317, 0.2232, 0.0772], ["N", 0.5467, 0.7615, 0.3886], ["Al", 0.5911, 0.5876, 0.6476], ["N", 0.3707, 0.1563, 0.8522], ["N", 0.4899, 0.3709, 0.8877], ["N", 0.9494, 0.3995, 0.2939], ["Si", 0.3653, 0.2764, 0.1939], ["Al", 0.0002, 0.7452, 0.7152], ["Al", 0.6282, 0.2892, 0.8406], ["N", 0.1919, 0.6351, 0.5642], ["Al", 0.0926, 0.9405, 0.8321], ["Al", 0.6848, 0.6268, 0.0858], ["Al", 0.9477, 0.9613, 0.0897], ["N", 0.6223, 0.9584, 0.351], ["N", 0.2521, 0.0119, 0.0424], ["N", 0.1755, 0.613, 0.2343], ["N", 0.701, 0.35, 0.5931], ["N", 0.7744, 0.7739, 0.5387], ["Al", 0.7467, 0.062, 0.9584], ["N", 0.1044, 0.4531, 0.7627], ["N", 0.7191, 0.3956, 0.3346], ["Si", 0.5686, 0.8807, 0.9065], ["Si", 0.2147, 0.185, 0.3728], ["Si", 0.883, 0.6039, 0.0161], ["Si", 0.2147, 0.5303, 0.4656], ["Si", 0.7501, 0.1103, 0.7173], ["Al", 0.4519, 0.9249, 0.6893], ["Al", 0.8364, 0.0775, 0.5233], ["N", 0.8678, 0.4096, 0.7299], ["N", 0.9183, 0.172, 0.2827], ["N", 0.8717, 0.8038, 0.7581], ["Al", 0.5505, 0.6797, 0.8802], ["Si", 0.4079, 0.494, 0.5074], ["Al", 0.1829, 0.3833, 0.0637], ["Al", 0.8283, 0.4987, 0.2707], ["Al", 0.1677, 0.7681, 0.491], ["N", 0.8668, 0.0824, 0.0497], ["Al", 0.3331, 0.0118, 0.9145], ["Si", 0.5754, 0.4418, 0.9817], ["N", 0.6271, 0.7517, 0.1513], ["N", 0.3951, 0.0696, 0.6461], ["N", 0.6331, 0.8008, 0.7994], ["Al", 0.228, 0.2909, 0.555], ["N", 0.1334, 0.2877, 0.4279], ["N", 0.9051, 0.54, 0.887], ["N", 0.4848, 0.7832, 0.966], ["N", 0.2952, 0.5632, 0.7862], ["N", 0.7459, 0.1658, 0.4428], ["N", 0.6209, 0.1714, 0.9462], ["Al", 0.8987, 0.8412, 0.4803], ["N", 0.2795, 0.4372, 0.5618], ["N", 0.9143, 0.3459, 0.4991], ["Al", 0.8045, 0.6377, 0.6178], ["N", 0.729, 0.6009, 0.7482], ["Al", 0.8762, 0.9492, 0.7413], ["Al", 0.0308, 0.6131, 0.5273], ["N", 0.0161, 0.7546, 0.4841], ["Al", 0.9552, 0.1448, 0.7624], ["N", 0.3361, 0.5472, 0.3883], ["Al", 0.6381, 0.1066, 0.3492], ["N", 0.3848, 0.679, 0.2085], ["N", 0.5021, 0.395, 0.4871], ["N", 0.1455, 0.5348, 0.0217], ["Al", 0.7019, 0.6871, 0.4276], ["N", 0.2369, 0.9923, 0.7862], ["N", 0.2656, 0.7916, 0.3656], ["N", 0.244, 0.3562, 0.9183], ["N", 0.194, 0.902, 0.5617], ["N", 0.3, 0.3978, 0.1611], ["Al", 0.3719, 0.2759, 0.9436], ["Al", 0.0141, 0.0499, 0.3217], ["N", 0.7649, 0.9934, 0.6357], ["Al", 0.7693, 0.3863, 0.0474], ["N", 0.1791, 0.7843, 0.116], ["N", 0.7953, 0.5227, 0.1088], ["Al", 0.8358, 0.2804, 0.3787], ["N", 0.2691, 0.1809, 0.2442], ["Al", 0.766, 0.7324, 0.8339], ["N", 0.8073, 0.6498, 0.3163], ["N", 0.5579, 0.5769, 0.0121], ["N", 0.8532, 0.1889, 0.6491], ["N", 0.5063, 0.5908, 0.7725], ["Al", 0.2636, 0.9417, 0.4229], ["N", 0.6552, 0.1764, 0.2005], ["Al", 0.3861, 0.6658, 0.6975], ["N", 0.4803, 0.9689, 0.8413], ["N", 0.1242, 0.8043, 0.7616], ["Si", 0.2939, 0.1197, 0.7333], ["Si", 0.1135, 0.6409, 0.1094], ["Si", 0.2321, 0.8677, 0.6988], ["Si", 0.8386, 0.3302, 0.6149], ["Si", 0.4553, 0.2793, 0.4209], ["Al", 0.6865, 0.8598, 0.6415], ["N", 0.4073, 0.9768, 0.4338], ["N", 0.4705, 0.3035, 0.2861], ["N", 0.6701, 0.9366, 0.9868], ["Si", 0.573, 0.2126, 0.0771], ["Al", 0.3027, 0.5292, 0.2319], ["N", 0.0815, 0.502, 0.4445], ["Al", 0.4077, 0.6943, 0.3683]]}, "structure_after_r2scan": {"lattice_angstrom": [[12.129, 0.07, 0.227], [0.07, 12.201, 0.099], [0.227, 0.099, 11.913]], "sites_fractional": [["N", 0.0201, 0.2272, 0.8598], ["Al", 0.413, 0.4851, 0.8207], ["Al", 0.1916, 0.5029, 0.8853], ["Al", 0.5194, 0.1108, 0.8349], ["Al", 0.9698, 0.205, 0.0016], ["Al", 0.6582, 0.4326, 0.4794], ["N", 0.9732, 0.6564, 0.108], ["N", 0.6233, 0.1732, 0.7263], ["Al", 0.0752, 0.9992, 0.5528], ["N", 0.9591, 0.6085, 0.6591], ["N", 0.5326, 0.1677, 0.4655], ["N", 0.8442, 0.863, 0.1694], ["Al", 0.1432, 0.2988, 0.8125], ["Si", 0.532, 0.9014, 0.446], ["N", 0.1538, 0.0599, 0.4121], ["Si", 0.1448, 0.9196, 0.076], ["N", 0.3592, 0.8101, 0.6983], ["N", 0.0695, 0.002, 0.1846], ["N", 0.0144, 0.0127, 0.7056], ["N", 0.4543, 0.604, 0.5707], ["Al", 0.9807, 0.2927, 0.1946], ["N", 0.2125, 0.2257, 0.6926], ["N", 0.5581, 0.9022, 0.5826], ["Al", 0.8129, 0.1668, 0.1686], ["Si", 0.9742, 0.4969, 0.757], ["Al", 0.4881, 0.7113, 0.0958], ["Si", 0.7862, 0.4903, 0.8143], ["N", 0.7825, 0.7011, 0.984], ["Si", 0.0227, 0.3813, 0.4137], ["Si", 0.2478, 0.7354, 0.2279], ["N", 0.0432, 0.9256, 0.9785], ["Si", 0.4144, 0.0941, 0.5072], ["N", 0.0946, 0.2496, 0.095], ["N", 0.6905, 0.571, 0.5292], ["N", 0.3299, 0.2097, 0.4648], ["N", 0.9449, 0.9867, 0.4616], ["Al", 0.6148, 0.3319, 0.2465], ["Al", 0.7404, 0.8302, 0.0659], ["N", 0.8692, 0.2915, 0.0887], ["N", 0.7036, 0.4093, 0.8997], ["N", 0.6164, 0.3581, 0.0906], ["Al", 0.6289, 0.835, 0.2694], ["Al", 0.6393, 0.2154, 0.5628], ["N", 0.8243, 0.0688, 0.8312], ["Al", 0.208, 0.5267, 0.6684], ["Al", 0.1792, 0.119, 0.1357], ["Al", 0.889, 0.7292, 0.2181], ["N", 0.4323, 0.225, 0.0775], ["N", 0.548, 0.7629, 0.3876], ["Al", 0.5898, 0.5851, 0.6492], ["N", 0.3703, 0.1548, 0.8536], ["N", 0.491, 0.373, 0.8871], ["N", 0.9546, 0.404, 0.2892], ["Si", 0.3638, 0.2789, 0.1947], ["Al", 0.0034, 0.7405, 0.7275], ["Al", 0.6286, 0.2898, 0.8358], ["N", 0.1885, 0.6365, 0.5573], ["Al", 0.0916, 0.9404, 0.8334], ["Al", 0.6857, 0.6244, 0.0856], ["Al", 0.9428, 0.9618, 0.0951], ["N", 0.6274, 0.9581, 0.3484], ["N", 0.2513, 0.0093, 0.0465], ["N", 0.1767, 0.6135, 0.2364], ["N", 0.6963, 0.3477, 0.6005], ["N", 0.7751, 0.7722, 0.5384], ["Al", 0.7453, 0.0611, 0.9637], ["N", 0.1051, 0.4528, 0.7616], ["N", 0.7195, 0.3927, 0.335], ["Si", 0.5694, 0.8801, 0.9057], ["Si", 0.2132, 0.1855, 0.3751], ["Si", 0.8852, 0.6023, 0.0157], ["Si", 0.2149, 0.5301, 0.4609], ["Si", 0.7505, 0.1077, 0.7203], ["Al", 0.4512, 0.9276, 0.6899], ["Al", 0.8363, 0.0772, 0.5247], ["N", 0.869, 0.4121, 0.7249], ["N", 0.9171, 0.1748, 0.2848], ["N", 0.877, 0.8054, 0.7639], ["Al", 0.5517, 0.6809, 0.8792], ["Si", 0.4083, 0.4943, 0.5064], ["Al", 0.1821, 0.3841, 0.0666], ["Al", 0.8288, 0.4971, 0.2688], ["Al", 0.1666, 0.7702, 0.484], ["N", 0.864, 0.083, 0.0532], ["Al", 0.3324, 0.0088, 0.9148], ["Si", 0.5763, 0.4422, 0.9804], ["N", 0.6268, 0.749, 0.1502], ["N", 0.3921, 0.0671, 0.6435], ["N", 0.6354, 0.801, 0.7965], ["Al", 0.2261, 0.2935, 0.5555], ["N", 0.1325, 0.2889, 0.4304], ["N", 0.9056, 0.5362, 0.8856], ["N", 0.4843, 0.7839, 0.9655], ["N", 0.2927, 0.5646, 0.783], ["N", 0.7436, 0.1647, 0.4472], ["N", 0.6218, 0.1713, 0.9478], ["Al", 0.9007, 0.841, 0.4789], ["N", 0.2784, 0.4379, 0.5593], ["N", 0.9095, 0.3464, 0.4957], ["Al", 0.805, 0.6359, 0.6164], ["N", 0.7288, 0.6022, 0.7512], ["Al", 0.8778, 0.9491, 0.7439], ["Al", 0.0322, 0.6178, 0.5204], ["N", 0.0179, 0.7546, 0.4629], ["Al", 0.9545, 0.144, 0.7629], ["N", 0.3406, 0.5485, 0.3855], ["Al", 0.6401, 0.1053, 0.3518], ["N", 0.384, 0.6774, 0.2047], ["N", 0.5021, 0.3931, 0.4886], ["N", 0.1453, 0.5344, 0.0237], ["Al", 0.7009, 0.6865, 0.4288], ["N", 0.237, 0.9908, 0.788], ["N", 0.2694, 0.7954, 0.36], ["N", 0.2446, 0.3576, 0.9168], ["N", 0.1934, 0.8989, 0.5598], ["N", 0.2981, 0.3996, 0.1616], ["Al", 0.3719, 0.2758, 0.9428], ["Al", 0.0137, 0.0523, 0.3248], ["N", 0.7668, 0.9911, 0.6401], ["Al", 0.77, 0.3862, 0.0455], ["N", 0.1749, 0.784, 0.1165], ["N", 0.7958, 0.52, 0.1075], ["Al", 0.8339, 0.2791, 0.3802], ["N", 0.2676, 0.1822, 0.2431], ["Al", 0.7668, 0.7321, 0.8327], ["N", 0.8036, 0.6454, 0.3146], ["N", 0.5618, 0.5767, 0.0117], ["N", 0.8529, 0.1882, 0.6495], ["N", 0.5036, 0.5929, 0.7766], ["Al", 0.2664, 0.9427, 0.4195], ["N", 0.6539, 0.1791, 0.2037], ["Al", 0.3864, 0.6665, 0.6988], ["N", 0.4808, 0.9694, 0.8424], ["N", 0.1254, 0.8034, 0.7652], ["Si", 0.2942, 0.1194, 0.7346], ["Si", 0.1132, 0.6411, 0.1115], ["Si", 0.2337, 0.8663, 0.6979], ["Si", 0.8355, 0.3287, 0.6159], ["Si", 0.4538, 0.2807, 0.4221], ["Al", 0.6856, 0.8614, 0.6409], ["N", 0.4093, 0.979, 0.4286], ["N", 0.4669, 0.3086, 0.2854], ["N", 0.6697, 0.9343, 0.9849], ["Si", 0.5729, 0.2155, 0.0793], ["Al", 0.3056, 0.5312, 0.229], ["N", 0.082, 0.4994, 0.4474], ["Al", 0.4088, 0.6974, 0.363]]}, "run_times": ["r²SCAN and HSE06 on the channel's crystal in our DFT code (4 atoms): 11 s on 16 vCPUs (Intel Xeon).", "melt and quench of the insulator on the channel with PET-MAD, 10 runs (321 atoms): 716 to 3,220 s each on 16 vCPUs (AMD EPYC, Intel Xeon).", "r²SCAN relaxation of the stack in our DFT code, 10 runs (411 atoms): 316 to 1,146 s each on 16 vCPUs (Intel Xeon).", "melt, quench and vibrations of the glass with PET-MAD, on its energy's gradient, 6 runs (147 atoms): 5,078 to 6,105 s each on 4 vCPUs (AMD EPYC).", "r²SCAN relaxation of the glass in our DFT code, 6 runs (147 atoms): 90 to 313 s each on 16 vCPUs (AMD EPYC, Intel Xeon).", "levels of the glass in our DFT code, once with HSE06 and twice with dielectric-dependent PBE0, 6 runs (147 atoms): 158 to 411 s each on 16 vCPUs (AMD EPYC, Intel Xeon)."]}